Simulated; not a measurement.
{"series": "HBr* → Br* + H* on Mo(110)", "what_changes": "the layer that covers the face", "about": "These values are gathered from the members' own records, and the series may have further members that aren't given here. A pair of members is compared in the methods that have both. The methods disagree on it if two put it in opposite orders, each by more than any stated margin, and it's otherwise too close to tell if one is within that margin. Signs are counted likewise. A percentage is null where the mean size is within the margin. Agreement between methods doesn't show that they're right.", "quantities": [{"quantity": "the top above the free molecule, in eV", "methods_and_checks": ["Plane-wave PAW DFT. rev-vdW-DF2 made the structures and vibrations, from starts that learned potentials proposed, and r²SCAN+rVV10, optB88-vdW and RPBE are single points on those structures. optB88-vdW is close kin to rev-vdW-DF2, so their agreement shows little. RPBE has no dispersion, so it binds large fragments too weakly, to the slab and to each other. A star marks what is adsorbed. Energies are electronic, with no zero-point energy unless they say so. PET-MAD ran with D3 dispersion. A covered cell keeps its whole layer, and no barrier to getting through that is counted. Against 15 barriers of small molecules on Ru, Rh, Ir and NiAl, derived from measurements (three are those of functionals that match molecular beams, one of them RPBE), the mean absolute error was 0.41 eV (46% of the mean size) in rev-vdW-DF2, 0.50 (55%) in r²SCAN+rVV10, 0.35 (39%) in optB88-vdW and 0.16 (18%) in RPBE. On average rev-vdW-DF2 put the 7 from the gas 0.56 eV (77%) too low, the 5 splittings on the surface 0.29 eV (31%) too low and the 3 recombinations 0.28 eV (22%) too high. In rev-vdW-DF2, 29 differences between them of over 0.2 eV (0.87 on average) were 58% off, and 86% had the right sign. So rev-vdW-DF2 missed our pass mark (0.2 eV and 25%, with differences under 50% off and 85% right in sign). RPBE met it. Trends between faces are barely tested. No measured case had a halogen, a precursor or a large ligand, or was on Mo or a silicide. That check is of clean faces. Among spectators only two values were checked, water's binding among O on Ru and CO's barrier to burning among O on Rh (with 0.44 of a layer, against the measured 0.5), and the mean absolute error was 0.18 eV (20% of the mean size) in rev-vdW-DF2, 0.33 (37%) in r²SCAN+rVV10, 0.18 (21%) in optB88-vdW and 0.27 (30%) in RPBE. These are too few for a pass."], "members": [{"member": "none", "note": "The saddle's mode hardly changes the reacting Br–H distance, so it's mainly another motion, such as a turn, a slide or an approach to the slab.", "rev-vdW-DF2": -0.44, "r²SCAN+rVV10": -0.5, "optB88-vdW": -0.45, "RPBE": 0.03}, {"member": "Br*, 4 in the cell, or 3.6 a nm²", "note": "The saddle's mode hardly changes the reacting Br–H distance, so it's mainly another motion, such as a turn, a slide or an approach to the slab. Its own record lists doubts.", "rev-vdW-DF2": -0.52, "r²SCAN+rVV10": -0.59, "optB88-vdW": -0.51, "RPBE": 0.17}, {"member": "Br*, 7 in the cell, or 6.2 a nm²", "note": "The saddle's mode hardly changes the reacting Br–H distance, so it's mainly another motion, such as a turn, a slide or an approach to the slab. Its own record lists doubts.", "rev-vdW-DF2": -0.39, "r²SCAN+rVV10": -0.45, "optB88-vdW": -0.43, "RPBE": 0.26}, {"member": "N*, 9 in the cell, or 8.0 a nm²", "note": "On the lowest proposed path DFT found no saddle, and its start relaxed straight to the products. Its own record lists doubts. ", "rev-vdW-DF2": 0.23, "r²SCAN+rVV10": 0.11, "optB88-vdW": 0.22, "RPBE": 0.8}], "agreement": {"margin": 0.05, "all methods but RPBE": {"on_each_member's_sign": {"agree": 4, "disagree": 0}, "on_each_pair's_order": {"agree": 5, "disagree": 0, "too_close_to_tell": 1}}, "all methods": {"on_each_member's_sign": {"agree": 1, "disagree": 2, "too_close_to_tell": 1}, "on_each_pair's_order": {"agree": 4, "disagree": 1, "too_close_to_tell": 1}}, "r²SCAN+rVV10 against rev-vdW-DF2": {"on_each_member's_sign": {"agree": 4, "disagree": 0}, "on_each_pair's_order": {"agree": 5, "disagree": 0, "too_close_to_tell": 1}, "mean_difference": -0.0775, "mean_absolute_difference_as_percent_of_the_mean_size": 19.6, "mean_absolute_difference_in_changes_between_members_as_percent_of_their_mean_size": 8.3}, "optB88-vdW against rev-vdW-DF2": {"on_each_member's_sign": {"agree": 4, "disagree": 0}, "on_each_pair's_order": {"agree": 5, "disagree": 0, "too_close_to_tell": 1}, "mean_difference": -0.0125, "mean_absolute_difference_as_percent_of_the_mean_size": 4.4, "mean_absolute_difference_in_changes_between_members_as_percent_of_their_mean_size": 6.5}, "RPBE against rev-vdW-DF2": {"on_each_member's_sign": {"agree": 1, "disagree": 2, "too_close_to_tell": 1}, "on_each_pair's_order": {"agree": 4, "disagree": 1, "too_close_to_tell": 1}, "mean_difference": 0.595, "mean_absolute_difference_as_percent_of_the_mean_size": 150.6, "mean_absolute_difference_in_changes_between_members_as_percent_of_their_mean_size": 32.2}}}]}